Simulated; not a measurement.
{"property": "formation energy and charge levels of a defect in a 2D semiconductor or insulator", "host": "monolayer MoS₂ (2H)", "formula": "MoS2", "defect": "Al on a site of Mo beside an adatom of H", "symbol": "Al_Mo–H_ad", "series": ["Atoms on a site of Mo, beside an adatom of H, in monolayer MoS₂, with what is put in changing", "Monolayers with Al on the site of a cation beside H as an adatom, with the host changing"], "method": "Plane-wave PAW DFT in our DFT code, on a free-standing monolayer that repeats only in its plane, with no symmetry and no vibrations. r²SCAN+rVV10 made 110 rough relaxations in a cell of 48 sites at one k-point, from different sites, remade bonds, random moves and net spins, and from the lowest neutral shapes among 120 relaxations in a learned potential. The search had no starts from the learned potential PET-MAD. In 3,051 other cases its starts gave a neutral form over 0.1 eV (4% of a typical gap) below the other first starts' in 1.0%, and such a form of another defect in 2.4%. That test covered only neutral states. r²SCAN+rVV10 relaxed the lowest few at each charge in the main cell of 108 sites at Γ, and HSE06, which has no dispersion here, relaxed the lowest few of those, and each charge's shape at the next. r²SCAN+rVV10 also tried HSE06's lowest. rev-vdW-DF2 relaxed only r²SCAN+rVV10's lowest, or failing that HSE06's. Each of these three functionals has its own lattice, which is held. Forces were brought under 0.025 eV/Å. The charges from −2 to +2 were tried. The screened hybrid is a single point on HSE06's structure. It is r²SCAN with a share of exact exchange that follows the sheet's calculated screening, from 6% at short range to 100% at long range. Spin–orbit coupling is only in the values that name it, which are single points with any moment along the normal. Each listed charge's lowest state in the main cell was tested by our DFT code's search for lower electronic states. A charged cell is corrected to a lone defect by our own form of the dielectric-slab correction (after Komsa and others, Phys. Rev. X 4, 031044), with r²SCAN+rVV10's static polarisabilities and the far atoms' potentials.", "lab_check_and_known_error": "This kind missed its lab check for levels, sites and ionisation energies, and passed it for the type of doping. The levels were measured by tunnelling in Mo and W dichalcogenides on substrates, while these sheets are free, and are themselves uncertain by 0.1 to 0.35 eV. With spin–orbit shifts added, HSE06's one-electron levels missed 21 measured depths by 0.30 eV on average (14% of the gap, against a mark of 10%), mostly by being shallower, and ordered 87% of clearly different pairs rightly. Its charge transition levels missed 12 by 0.29 eV (15%), the screened hybrid's by 0.27 (14%), and both ordered only 55% rightly. HSE06 had the measured type of doping in 24 of 26 cases, and the site, shape or spin in 10 of 14, some of them measured on thicker crystals, and two hosts' ionisation energies missed by 3% on average. Before doubtful measurements were set aside those were 25 of 29, 10 of 15 and, for three hosts, 6%. No formation energy was checked against a measurement. In r²SCAN+rVV10, and mostly in Mo and W dichalcogenides, a cell about twice as large moved formation energies and levels by 0.02 eV on average (under 1% of the mean energy or gap), though a shallow carrier's can move by 0.2. In that functional VASP repeated 49 formation energies to 0.02 eV on average (0.7% of their mean size), and 99 levels to under 0.01 eV (0.3% of the gap). In 59 cases from across this kind, a search with three times the starts found an HSE06 state that was over 0.1 eV lower (4% of a typical gap) at 10 of 195 charges, by up to 0.85 eV, though at none in a Mo or W dichalcogenide.", "definitions": "A defect counts as named while its guests stay near their sites and no other atom leaves its own by most of a bond. Other defects of the same atoms, such as swaps, weren't searched in full. Charge transition levels are thermodynamic, between the lowest shapes and spins found at each charge, and include the weakly screened energy of charging a sheet in vacuum. Of the band gaps, only the screened hybrid's and G₀W₀'s have that energy too, so a level just beyond another method's edge (a negative depth) can be inside a free sheet's gap. The screened hybrid's depths can be a few tenths of an eV too large, as its gap is mostly wider than G₀W₀'s and lacks spin–orbit coupling. A substrate or a dielectric would narrow the gap, and make donors and acceptors shallower. A carrier spreads over the cell if its mean weight on the outer half of the atoms is over 60% of that on all. A charge that is only such a carrier isn't counted, and a method that doesn't hold a charge has no value for its levels. A defect that is positive at mid-gap acts as a donor, and one that is negative as an acceptor, while a neutral one may still be a deep trap. There two charges are given where a level lies within 0.1 eV, and a neutral defect's spread carrier counts as given up. The screening length is 2π times the in-plane polarisability. One-electron levels are Kohn–Sham eigenvalues above that method's valence band, aligned by the far atoms with no charge correction. They're among the ten bands on either side of the last filled one, less those that spread over the cell. Without spin or spin–orbit coupling each holds two electrons. HSE06's solid reservoirs have r²SCAN+rVV10's cells, which are scaled to its own minimum unless they hold layers, chains or molecules. In a limit that is rich in one of the host's elements, the monolayer sets the other's, and no further compound is considered. A method in which the monolayer is unstable against its elements has no such limits. Heights count from the bent sheet, and nearest atoms are in Å from the defect's middle, with z along the normal. Moments are Hirshfeld's. A small v is a vacancy.", "notes": ["Al_Mo–H_ad(+1) has another spin within 0.05 eV in HSE06, so its spin is undecided.", "Al_Mo–H_ad(+1) has opposed moments in HSE06, which favours them, so it may be a broken-symmetry stand-in for the true spin state. Its largest moment is 0.5 μB there, and 0.4 in r²SCAN+rVV10.", "Al_Mo–H_ad(0) has another spin within 0.05 eV in HSE06, so its spin is undecided.", "In r²SCAN+rVV10 the level to the charge +2 lies well inside the valence band, and isn't listed.", "In HSE06 the charge -2 is stable over less than 0.15 eV, which is within the method's error."], "host_values": {"lattice_constants_Å": {"HSE06": [3.15], "r²SCAN+rVV10": [3.172], "rev-vdW-DF2": [3.17]}, "bonds_in_HSE06_Å": {"Mo–S": [2.39]}, "band_gap_eV": {"HSE06": 2.22, "screened hybrid": 2.75, "r²SCAN+rVV10": 1.77, "rev-vdW-DF2": 1.73, "r²SCAN+rVV10 with spin–orbit coupling": 1.73, "G₀W₀ from r²SCAN, on HSE06's structure": 2.49}, "valence_band_from_the_vacuum_eV": {"HSE06": -6.38, "screened hybrid": -6.66, "r²SCAN+rVV10": -6.16, "rev-vdW-DF2": -6.16, "r²SCAN+rVV10 with spin–orbit coupling": -6.12}, "static_screening_length_in_r²SCAN+rVV10_Å": 42.2, "formation_energy_eV_per_formula_unit": {"HSE06": -2.92, "r²SCAN+rVV10": -2.78, "rev-vdW-DF2": -2.68}}, "formation_energy_when_neutral_eV": {"from fcc Al, H₂ gas and bcc Mo": {"HSE06": 3.11, "r²SCAN+rVV10": 2.88, "rev-vdW-DF2": 3.05}, "on the two limits": "They are lower bounds, since a guest's own compounds with the host's elements may form first, which can raise them by several eV.", "Mo-rich, with Al from fcc Al and H from H₂ gas": {"HSE06": 3.11, "r²SCAN+rVV10": 2.88, "rev-vdW-DF2": 3.05}, "S-rich, with Al from fcc Al and H from H₂ gas": {"HSE06": 0.19, "r²SCAN+rVV10": 0.1, "rev-vdW-DF2": 0.37}}, "energy_to_part_it_into_its_two_neutral_defects_eV": {"HSE06": 1.93, "r²SCAN+rVV10": 1.87, "rev-vdW-DF2": 1.88}, "charge_with_the_Fermi_level_at_mid_gap": {"HSE06": "0", "screened hybrid": "0", "r²SCAN+rVV10": "0", "rev-vdW-DF2": "0"}, "charges_stable_within_the_gap": {"HSE06": [1, 0, -1, -2], "screened hybrid": [1, 0, -1, -2]}, "charge_transition_levels": [{"transition": "(+1/0)", "from_the_vacuum_eV": {"HSE06": -6.15, "screened hybrid": -6.15, "r²SCAN+rVV10": -6.14, "rev-vdW-DF2": -6.18, "r²SCAN+rVV10 with spin–orbit coupling": -6.14}, "above_the_valence_band_eV": {"HSE06": 0.23, "screened hybrid": 0.51, "r²SCAN+rVV10": 0.02, "rev-vdW-DF2": -0.02, "r²SCAN+rVV10 with spin–orbit coupling": -0.01}, "below_the_conduction_band_eV": {"HSE06": 1.99, "screened hybrid": 2.24, "r²SCAN+rVV10": 1.75, "rev-vdW-DF2": 1.75, "r²SCAN+rVV10 with spin–orbit coupling": 1.74}}, {"transition": "(0/-1)", "from_the_vacuum_eV": {"HSE06": -5.06, "screened hybrid": -5.05, "r²SCAN+rVV10": -5.06, "rev-vdW-DF2": -5.16, "r²SCAN+rVV10 with spin–orbit coupling": -5.06}, "above_the_valence_band_eV": {"HSE06": 1.32, "screened hybrid": 1.61, "r²SCAN+rVV10": 1.1, "rev-vdW-DF2": 1.0, "r²SCAN+rVV10 with spin–orbit coupling": 1.06}, "below_the_conduction_band_eV": {"HSE06": 0.9, "screened hybrid": 1.14, "r²SCAN+rVV10": 0.67, "rev-vdW-DF2": 0.73, "r²SCAN+rVV10 with spin–orbit coupling": 0.67}}, {"transition": "(-1/-2)", "from_the_vacuum_eV": {"HSE06": -4.24, "screened hybrid": -4.23, "r²SCAN+rVV10": -4.25, "rev-vdW-DF2": -4.32, "r²SCAN+rVV10 with spin–orbit coupling": -4.25}, "above_the_valence_band_eV": {"HSE06": 2.14, "screened hybrid": 2.43, "r²SCAN+rVV10": 1.91, "rev-vdW-DF2": 1.84, "r²SCAN+rVV10 with spin–orbit coupling": 1.87}, "below_the_conduction_band_eV": {"HSE06": 0.09, "screened hybrid": 0.32, "r²SCAN+rVV10": -0.14, "rev-vdW-DF2": -0.11, "r²SCAN+rVV10 with spin–orbit coupling": -0.14}}], "agreement_of_the_methods": "HSE06, r²SCAN+rVV10 and rev-vdW-DF2 agree on the sign of the formation energy from the elements, and span 0.23 eV, or 7% of the largest. HSE06, screened hybrid, r²SCAN+rVV10 and rev-vdW-DF2 agree on its charge at mid-gap. From the vacuum, the 4 functionals' (+1/0) levels span 0.04 eV, or 2% of HSE06's gap. From the vacuum, the 4 functionals' (0/-1) levels span 0.11 eV, or 5% of HSE06's gap. From the vacuum, the 4 functionals' (-1/-2) levels span 0.09 eV, or 4% of HSE06's gap.", "states": [{"charge": 1, "method": "HSE06", "net_spin_μB": 1, "structure": "One Al lies 0.30 Å along the normal and 0.31 Å sideways from a site of Mo, with 5 S at 2.30 (×3) and 2.38 (×2) Å and 4 Mo at 2.99 (×2) and 3.26 (×2) Å. From it, that site's other neighbours are 1 S at 3.06 Å. One H lies 1.19 Å beyond the sheet's outer plane of atoms, leaning from its nearest atom, with 1 S at 1.35 Å. The Al and the H are 4.40 Å apart.", "largest_moments_μB": ["Mo 0.45", "Mo 0.44", "Mo -0.36", "Mo -0.36", "Mo 0.35", "Mo 0.35"], "Bader_charges_e": ["Al +2.34", "H +0.04"], "one_electron_levels_in_the_gap_eV": {"HSE06": ["0.93: up, empty, 62% on Mo, 33% on S, 5% on Al", "1.98: up, empty, 76% on Mo, 23% on S", "2.19: up, empty, 58% on Mo, 39% on S", "1.08: down, empty, 66% on Mo, 32% on S", "1.14: down, empty, 66% on Mo, 30% on S"], "r²SCAN+rVV10 with spin–orbit coupling": ["0.07: filled", "0.44: empty", "0.59: empty", "0.63: empty", "1.52: empty", "1.70: empty"]}, "charge_correction_eV": 0.78, "nearest_atoms": ["Al 1.34 0.78 -0.32", "H -1.34 -0.78 2.80", "S -0.62 -0.36 1.74", "S -0.47 -0.27 -1.26", "S 1.07 2.41 1.38", "S 2.62 -0.28 1.38", "S 1.06 2.60 -1.69", "S 2.78 -0.38 -1.69", "S -2.14 -3.10 1.64", "S -3.75 -0.30 1.64", "Mo 4.32 0.60 -0.09", "Mo 2.68 3.44 -0.09", "Mo -2.19 0.61 0.13", "Mo -0.56 -2.20 0.13", "Mo -0.53 3.43 -0.04", "Mo 2.71 -2.17 -0.04", "S -2.07 2.50 1.58", "S 1.13 -3.04 1.58", "S 4.25 2.45 -1.61"], "next_states_found": [{"higher_by_eV": {"HSE06": 0.0}, "net_spin_μB": 3, "structure": "One Al lies 0.28 Å along the normal and 0.32 Å sideways from a site of Mo, with 5 S at 2.30 (×3) and 2.37 (×2) Å and 4 Mo at 2.98 (×2) and 3.26 (×2) Å. From it, that site's other neighbours are 1 S at 3.05 Å. One H lies 1.20 Å beyond the sheet's outer plane of atoms, leaning from its nearest atom, with 1 S at 1.35 Å. The Al and the H are 4.38 Å apart."}]}, {"charge": 0, "method": "HSE06", "net_spin_μB": 2, "structure": "One Al lies 0.30 Å along the normal and 0.40 Å sideways from a site of Mo, with 5 S at 2.28 (×2), 2.33 and 2.36 (×2) Å and 4 Mo at 2.88 (×2) and 3.26 (×2) Å. From it, that site's other neighbours are 1 S at 3.15 Å. One H lies 1.17 Å beyond the sheet's outer plane of atoms, leaning from its nearest atom, with 1 S at 1.35 Å. The Al and the H are 4.49 Å apart.", "largest_moments_μB": ["Mo 0.51", "Mo 0.51", "Mo 0.28", "Mo 0.28", "S 0.06", "S 0.05", "S 0.05"], "Bader_charges_e": ["Al +2.34", "H +0.02"], "one_electron_levels_in_the_gap_eV": {"HSE06": ["0.07: up, filled, 65% on Mo, 33% on S", "0.17: up, filled, 67% on Mo, 32% on S", "0.25: up, filled, 62% on Mo, 33% on S, 5% on Al", "2.04: up, empty, 76% on Mo, 23% on S", "0.27: down, filled, 61% on Mo, 35% on S", "1.27: down, empty, 66% on Mo, 30% on S", "1.30: down, empty, 64% on Mo, 34% on S"], "r²SCAN+rVV10 with spin–orbit coupling": ["0.05: filled", "0.17: filled", "0.24 (×2): filled", "0.78 (×2): empty", "1.59: empty"]}, "nearest_atoms": ["Al 1.40 0.81 -0.32", "H -1.40 -0.81 2.79", "S -0.65 -0.37 1.75", "S -0.46 -0.27 -1.22", "S 1.04 2.39 1.39", "S 2.59 -0.29 1.39", "S 1.03 2.58 -1.71", "S 2.75 -0.40 -1.71", "S -3.78 -0.32 1.65", "S -2.17 -3.11 1.65", "Mo 4.27 0.64 -0.10", "Mo 2.69 3.38 -0.10", "Mo -2.22 0.59 0.14", "Mo -0.60 -2.21 0.14", "Mo 2.69 -2.17 -0.04", "Mo -0.53 3.41 -0.04", "S 4.26 2.46 -1.63", "S -2.08 2.48 1.57", "S 1.11 -3.04 1.57"], "next_states_found": [{"higher_by_eV": {"HSE06": 0.0}, "net_spin_μB": 0, "structure": "One Al lies 0.31 Å along the normal and 0.40 Å sideways from a site of Mo, with 5 S at 2.28 (×2), 2.33 and 2.36 (×2) Å and 4 Mo at 2.88 (×2) and 3.26 (×2) Å. From it, that site's other neighbours are 1 S at 3.14 Å. One H lies 1.17 Å beyond the sheet's outer plane of atoms, leaning from its nearest atom, with 1 S at 1.35 Å. The Al and the H are 4.49 Å apart. Its moments are opposed (a broken-symmetry state), so this isn't a true gap between multiplets."}, {"higher_by_eV": {"HSE06": 0.12}, "net_spin_μB": 2, "structure": "One Al lies 0.34 Å along the normal and 0.40 Å sideways from a site of Mo, with 5 S at 2.27 (×2), 2.32 and 2.37 (×2) Å and 4 Mo at 2.88 (×2) and 3.26 (×2) Å. From it, that site's other neighbours are 1 S at 3.45 Å. One H lies 1.77 Å along the normal and 0.84 Å sideways from a site of Mo, with 1 S at 1.36 Å. The Al and the H are 2.49 Å apart."}]}, {"charge": -1, "method": "HSE06", "net_spin_μB": 1, "structure": "One Al lies 0.28 Å along the normal and 0.38 Å sideways from a site of Mo, with 5 S at 2.27, 2.30, 2.32 (×2) and 2.37 Å and 4 Mo at 2.91 (×2) and 3.25 (×2) Å. From it, that site's other neighbours are 1 S at 3.07 Å. One H lies 1.14 Å beyond the sheet's outer plane of atoms, leaning from its nearest atom, with 1 S at 1.35 Å. The Al and the H are 4.41 Å apart.", "largest_moments_μB": ["Mo 0.51", "Mo 0.29", "Mo 0.05"], "Bader_charges_e": ["Al +2.34", "H +0.00"], "one_electron_levels_in_the_gap_eV": {"HSE06": ["0.24: up, filled, 63% on Mo, 34% on S", "0.37: up, filled, 61% on Mo, 35% on S", "0.65: up, filled, 65% on Mo, 32% on S", "2.15: up, empty, 74% on Mo, 25% on S", "0.40: down, filled, 60% on Mo, 36% on S", "0.65: down, filled, 65% on Mo, 32% on S", "1.38: down, empty, 65% on Mo, 32% on S"], "r²SCAN+rVV10 with spin–orbit coupling": ["0.23: filled", "0.36 (×2): filled", "0.64 (×2): filled", "0.87: empty"]}, "charge_correction_eV": 0.73, "nearest_atoms": ["Al 1.38 0.81 -0.29", "H -1.38 -0.81 2.75", "S -0.61 -0.38 1.73", "S -0.45 -0.26 -1.24", "S 2.56 -0.26 1.40", "S 2.72 -0.38 -1.69", "S 1.04 2.43 1.40", "S 1.03 2.60 -1.69", "S -2.15 -3.10 1.63", "S -3.76 -0.32 1.64", "Mo 4.26 0.63 -0.09", "Mo 2.68 3.41 -0.09", "Mo -2.20 0.58 0.12", "Mo -0.55 -2.22 0.12", "Mo 2.64 -2.18 -0.03", "Mo -0.53 3.44 -0.04", "S 1.11 -3.06 1.58", "S -2.07 2.48 1.57", "S 4.24 2.45 -1.62"], "next_states_found": [{"higher_by_eV": {"HSE06": 0.13}, "net_spin_μB": 1, "structure": "One Al lies 0.31 Å along the normal and 0.38 Å sideways from a site of Mo, with 5 S at 2.26, 2.29, 2.31, 2.34 and 2.39 Å and 4 Mo at 2.90, 2.92 and 3.26 (×2) Å. From it, that site's other neighbours are 1 S at 3.36 Å. One H lies 1.75 Å along the normal and 0.80 Å sideways from a site of Mo, with 1 S at 1.36 Å. The Al and the H are 2.41 Å apart."}]}, {"charge": -2, "method": "HSE06", "net_spin_μB": 0, "structure": "One Al lies 0.26 Å along the normal and 0.37 Å sideways from a site of Mo, with 5 S at 2.29 (×2), 2.31 and 2.34 (×2) Å and 4 Mo at 2.92 (×2) and 3.26 (×2) Å. From it, that site's other neighbours are 1 S at 3.01 Å. One H lies 1.11 Å beyond the sheet's outer plane of atoms, leaning from its nearest atom, with 1 S at 1.35 Å. The Al and the H are 4.35 Å apart.", "Bader_charges_e": ["Al +2.35", "H -0.01"], "one_electron_levels_in_the_gap_eV": {"HSE06": ["0.55: filled, 58% on Mo, 38% on S", "0.73: filled, 64% on Mo, 35% on S", "0.77: filled, 65% on Mo, 30% on S"], "r²SCAN+rVV10 with spin–orbit coupling": ["0.51 (×2): filled", "0.72 (×2): filled", "0.75 (×2): filled"]}, "charge_correction_eV": 3.0, "nearest_atoms": ["Al 1.37 0.79 -0.27", "H -1.37 -0.79 2.72", "S -0.60 -0.35 1.70", "S -0.44 -0.25 -1.26", "S 1.05 2.39 1.40", "S 2.60 -0.29 1.40", "S 1.03 2.56 -1.67", "S 2.74 -0.39 -1.67", "S -2.15 -3.09 1.62", "S -3.75 -0.31 1.63", "Mo 4.28 0.61 -0.08", "Mo 2.67 3.41 -0.08", "Mo -0.56 -2.21 0.11", "Mo -2.20 0.63 0.11", "Mo -0.58 3.40 -0.03", "Mo 2.65 -2.20 -0.03", "S 1.10 -3.06 1.57", "S -2.10 2.49 1.57", "S 4.23 2.44 -1.61", "S 4.20 2.42 1.47"], "next_states_found": [{"higher_by_eV": {"HSE06": 0.13}, "net_spin_μB": 0, "structure": "One Al lies 0.29 Å along the normal and 0.36 Å sideways from a site of Mo, with 5 S at 2.28 (×3) and 2.36 (×2) Å and 4 Mo at 2.93 (×2) and 3.26 (×2) Å. From it, that site's other neighbours are 1 S at 3.28 Å. One H lies 1.75 Å along the normal and 0.76 Å sideways from a site of Mo, with 1 S at 1.36 Å. The Al and the H are 2.36 Å apart."}]}], "lowest_neutral_shapes_of_the_search": [{"method": "r²SCAN+rVV10, roughly, in the small cell", "above_the_lowest_eV": 0.0, "net_spin_μB": 2, "structure": "One Al lies 0.32 Å along the normal and 0.39 Å sideways from a site of Mo, with 5 S at 2.28 (×2), 2.34 and 2.36 (×2) Å and 4 Mo at 2.90 (×2) and 3.26 (×2) Å. From it, that site's other neighbours are 1 S at 3.18 Å. One H lies 1.18 Å beyond the sheet's outer plane of atoms, leaning from its nearest atom, with 1 S at 1.35 Å. The Al and the H are 4.52 Å apart."}, {"method": "r²SCAN+rVV10, roughly, in the small cell", "above_the_lowest_eV": 0.1, "net_spin_μB": 2, "structure": "One Al lies 0.34 Å along the normal and 0.40 Å sideways from a site of Mo, with 5 S at 2.28 (×2), 2.31 and 2.38 (×2) Å and 4 Mo at 2.88 (×2) and 3.27 (×2) Å. From it, that site's other neighbours are 1 S at 3.48 Å. One H lies 1.79 Å along the normal and 0.87 Å sideways from a site of Mo, with 1 S at 1.36 Å. The Al and the H are 2.52 Å apart."}, {"method": "r²SCAN+rVV10, roughly, in the small cell", "above_the_lowest_eV": 1.45, "net_spin_μB": 0, "structure": "One Al lies on a site of Mo, with 6 S at 2.37 (×2), 2.43 (×3) and 2.45 Å and 6 Mo at 3.21 (×2) and 3.24 (×4) Å. One H lies 0.29 Å beyond the sheet's outer plane of atoms, with 1 S at 1.47 Å and 1 Mo at 1.88 Å. The Al and the H are 3.67 Å apart."}], "run_times": ["r²SCAN+rVV10 single point in our DFT code (48 atoms): 16 s on 4 vCPUs (AMD EPYC).", "r²SCAN+rVV10 rough relaxations of the search, up to eight in turn, in our DFT code, 17 runs (49 atoms): 99 to 1,300 s each on 4 vCPUs (AMD EPYC, AMD EPYC 9755, Intel Xeon).", "relaxations with a learned potential, and not DFT (49 atoms): 7 s on one shared H100.", "r²SCAN+rVV10 single point in our DFT code, 6 runs (108 to 109 atoms): 28 to 182 s each on 16 vCPUs (AMD EPYC, AMD EPYC 9755, Intel Xeon 6975P-C).", "r²SCAN+rVV10 relaxation in our DFT code, 13 runs (109 atoms): 108 to 251 s each on 16 vCPUs (AMD EPYC 9755, Intel Xeon 6975P-C).", "HSE06 single point in our DFT code (108 atoms): 13 s on one H200.", "HSE06 relaxation in our DFT code, 10 runs (109 atoms): 12 to 21 s each on one H100.", "HSE06 search for a lower electronic state in our DFT code, 4 runs (109 atoms): 38 to 64 s each on one H100.", "r²SCAN+rVV10 search for a lower electronic state in our DFT code, 5 runs (109 atoms): 286 to 1,178 s each on 16 vCPUs (AMD EPYC 9755, Intel Xeon 6975P-C).", "screened hybrid single point in our DFT code (108 atoms): 24 s on one H200.", "screened hybrid single point with a search for a lower electronic state in our DFT code, 4 runs (109 atoms): 43 to 115 s each on one H100.", "rev-vdW-DF2 single point in our DFT code (108 atoms): 30 s on 16 vCPUs (AMD EPYC).", "rev-vdW-DF2 relaxation with a search for a lower electronic state in our DFT code, 4 runs (109 atoms): 153 to 427 s each on 16 vCPUs (AMD EPYC 9755, Intel Xeon 6975P-C, Intel Xeon Platinum 8488C).", "r²SCAN+rVV10 spin–orbit single point in our DFT code (108 atoms): 11 s on one H200.", "r²SCAN+rVV10 spin–orbit single point with a search for a lower electronic state in our DFT code, 4 runs (109 atoms): 20 to 40 s each on one H100."]}